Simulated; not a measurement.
{"formula": "Ni3Pt4Al2", "space_group": "C2/m", "property": "Bader charges", "method": {"name": "r²SCAN, with Bader's analysis of the density", "program": "our DFT code", "known_error": "In our tests on over 100 crystals, our DFT code's and VASP's mean charges of an element differed by 0.01 e in the median, and by about 0.3 e at most, in perchlorates, where our DFT code's match a calculation with all the electrons."}, "notes": ["Sites are numbered by element in the order of the structure's list, and are given only where an element's atoms differ by 0.05 e or more.", "A Bader charge is not an oxidation state: in a salt it's usually smaller, and in an alloy it also counts how the atoms share the space.", "Our own script averages the atoms' charges, and gives any maximum of the density on a bond between two like atoms of a non-metal or metalloid to those atoms.", "Electrons between the atoms, as in an electride, count as an atom's unless the density has a maximum there.", "The values leave out spin–orbit coupling.", "The remaining notes are on the crystal's structure and ground state.", "r²SCAN can give a metal moments that are too large, or that the real one lacks, and can choose the wrong order."], "caution": "The crystal's structure or ground state is in some doubt; see the notes after the results.", "structure": {"cell": {"a": 8.071, "b": 3.86, "c": 7.916, "beta": 103.73}, "sites": [["Ni", "2a", 0, 0, 0], ["Ni", "4i", 0.3383, 0, 0.4587], ["Pt", "4i", 0.0095, 0, 0.3325], ["Pt", "4i", 0.336, 0, 0.1114], ["Al", "4i", 0.3269, 0, 0.7739]], "relaxed_in": "r²SCAN", "starting_structure": "a calculated one from the Alexandria database"}, "values": {"mean_charges_e": {"Ni": 0.11, "Pt": -1.16, "Al": 2.16}, "charges_of_unlike_sites_e": {"Ni1": 0.27, "Ni2": 0.03}, "mean_basin_volumes_Å3": {"Ni": 11.0, "Pt": 19.2, "Al": 4.9}}, "ground_state": {"method": "r²SCAN", "program": "our DFT code", "energy_above_hull_meV_per_atom": 64, "magnetic_order": "ferromagnetic", "kind_of_order_is_decided_in_this_method": false}, "notes_on_the_results": {"notes": ["The remaining notes are on the crystal's structure and ground state.", "The magnetic order is undecided, since the lowest states are too close to rank with confidence."]}, "run_times": {"this_property": ["Our DFT code, r²SCAN single point with Bader charges (9 atoms, 768 k-points, spin-polarised): 2.8 min on 16 vCPUs (Intel Xeon)."]}}